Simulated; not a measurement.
{"formula": "AuTe2F", "space_group": "Cm", "property": "Bader charges", "method": {"name": "r²SCAN+rVV10, with Bader's analysis of the density", "program": "our DFT code", "known_error": "In our tests on over 100 crystals, our DFT code's and VASP's mean charges of an element differed by 0.01 e in the median, and by about 0.3 e at most, in perchlorates, where our DFT code's match a calculation with all the electrons."}, "notes": ["Sites are numbered by element in the order of the structure's list, and are given only where an element's atoms differ by 0.05 e or more.", "A Bader charge is not an oxidation state: in a salt it's usually smaller, and in an alloy it also counts how the atoms share the space.", "Our own script averages the atoms' charges, and gives any maximum of the density on a bond between two like atoms of a non-metal or metalloid to those atoms.", "Electrons between the atoms, as in an electride, count as an atom's unless the density has a maximum there.", "The values leave out spin–orbit coupling."], "caution": "The crystal's structure or ground state is in some doubt; see the notes after the results.", "structure": {"cell": {"a": 10.976, "b": 3.994, "c": 4.589, "beta": 103.56}, "sites": [["Au", "2a", 0, 0, 0], ["Te", "2a", 0.3876, 0, 0.6532], ["Te", "2a", 0.6019, 0, 0.3617], ["F", "2a", 0.2529, 0, 0.9083]], "relaxed_in": "r²SCAN+rVV10", "starting_structure": "a calculated one from the Open Quantum Materials Database"}, "values": {"mean_charges_e": {"Au": -0.17, "Te": 0.46, "F": -0.75}, "charges_of_unlike_sites_e": {"Te1": 0.76, "Te2": 0.15}, "mean_basin_volumes_Å3": {"Au": 24.6, "Te": 28.8, "F": 15.6}}, "ground_state": {"method": "r²SCAN+rVV10", "program": "our DFT code", "energy_above_hull_meV_per_atom": 85, "magnetic_order": "none"}, "notes_on_the_results": {"notes": ["The remaining notes are on the crystal's structure and ground state.", "The ground state's bands, in r²SCAN+rVV10, touch or overlap only slightly, and that functional can close a real gap."]}, "run_times": {"this_property": ["Our DFT code, r²SCAN+rVV10 single point with Bader charges (4 atoms, 2,592 k-points): 23 s on 16 vCPUs (AMD EPYC)."]}}